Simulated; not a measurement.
{"formula": "MgHf3Co4", "space_group": "R-3m", "property": "optical response and colour of a metal", "method": {"name": "r²SCAN", "program": "dft", "known_error": "In our tests on 21 metals, its reflectance near 633 nm missed the measured one by 4 percentage points in the median, but by 19 to 28 in copper, TiN and AuAl₂, and in an earlier test by 38 in VN."}, "notes": ["The spectrum is that of independent particles, without local fields or spin–orbit coupling. The free electrons' damping isn't calculated, but taken as 0.1 eV. The transitions between bands are smeared by 0.1 eV, and their lifetimes, which would smooth peaks and dips, are left out.", "A reflectance is a flat surface's at normal incidence, and the colour is that of its mirror reflection in daylight. They and ε are means over polarisations. The film is free-standing and has that mean ε, and the sunlight is AM1.5G. The sphere is far smaller than the wavelength, and a value for a range is a mean over photon energy.", "These are the figures of the magnetic order that is given, and can change much with that order. The plasma energy and colour can be far off if the moments are false.", "The lowest plasmon is taken as the first energy at which ε₁ rises through zero with an ε₂ under 2, or under 5 if that zero is sharp. The strongest peak of energy loss can lie far higher. Over 8 eV ε₁ often grazes zero, so the plasmon can be many eV wide, and another zero could have counted. Its energy hasn't been tested against measurement.", "The remaining notes are on the crystal's structure and ground state.", "r²SCAN puts the magnetic metals Cr, Fe and Co too low in energy beside many of their compounds, so one that has been made can seem unstable, most of all where that element is among its competing phases.", "r²SCAN can give a metal moments that are too large, or that the real one lacks, and can choose the wrong order."], "values": {"unscreened_plasma_energy_of_free_electrons_eV": 3.92, "least_unscreened_plasma_energy_over_polarisations_eV": 3.86, "polarisation_of_plasmon_and_onset": "none, as they are those of the mean ε", "lowest_plasmon_eV": 17.69, "interband_onset_eV": null, "reflectance_percent": {"450 nm": 49, "550 nm": 46, "633 nm": 48, "650 nm": 48}, "permittivity_at_633_nm": {"ε1": 9.4, "ε2": 19}, "interband_ε2": {"0.5 eV": 45, "0.75 eV": 14, "1 eV": 13, "1.25 eV": 13, "1.5 eV": 12, "2 eV": 18, "3 eV": 17, "5 eV": 12}, "colour_CIELAB": {"L*": 74, "a*": 1, "b*": -2, "C*": 2}, "sunlight_absorbed_by_an_opaque_piece_percent": 50, "daylight_through_a_10_nm_film_percent": 24, "width_of_hyperbolic_range_eV": 0.0, "absorption_of_a_small_sphere_in_water_um2_per_um3": {"400 to 700 nm": 11, "700 to 1350 nm": 6.9}, "mean_interband_ε2_from_800_to_2500_nm": 16}, "structure": {"cell": {"a": 4.409, "c": 21.627}, "sites": [["Mg", "3a", 0, 0, 0], ["Hf", "3b", 0, 0, 0.5], ["Hf", "6c", 0, 0, 0.2546], ["Co", "6c", 0, 0, 0.1275], ["Co", "6c", 0, 0, 0.3779]], "relaxed_in": "r²SCAN", "starting_structure": "a guess, made by putting other elements into a known structure and scaling its cell"}, "ground_state": {"method": "r²SCAN", "program": "dft", "energy_above_hull_meV_per_atom": 16, "magnetic_order": "ferromagnetic"}, "notes_on_the_results": {"notes": ["The mean ε₁ first rises through zero at 1.07 eV, but with an ε₂ of 14 that is too damped to count as a plasmon. The lowest zero that is sharp, or has little loss, is the plasmon at 17.69 eV.", "Up to 8 eV, the mean ε₂ of the transitions between bands has a local peak of 20 at 2.6 eV. It is already over 1 at 0.3 eV, the lowest energy that is looked at, so no onset is given. A clear window, in which it stays under 1 just above the plasmon, is looked for only where the plasmon lies under 5 eV.", "Between 0.5 and 5 eV, a small sphere of it in water absorbs with its most prominent peak at 1.24 eV, where its cross-section for each volume is 8.0 μm² per μm³ and ε is 2.5 + 12i for the polarisation that absorbs most. By 5 eV that cross-section has risen further, to 45. The sphere's plasmon needs ε₁ near −3.5 and a small ε₂.", "From 3.90 eV to 4.42 eV, ε₁ is negative for one polarisation and positive for another, and that is the widest of several such stretches. But to count as hyperbolic it has to be larger in size than ε₂ in both, and no such range is 0.05 eV wide. Within that stretch it comes nearest at 4.08 eV, where ε is 1.4 + 13i across c and −0.79 + 14i along c."]}, "run_times": {"this_property": ["r²SCAN single point with independent-particle optics (8 atoms, 864 k-points, 153 bands, k·p interpolation between the k-points, spin-polarised): 86 s on 16 vCPUs (AMD EPYC)."]}}